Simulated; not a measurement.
{"formula": "BiSiSe3", "space_group": "R-3", "property": "point defect", "of": {"defect": "As on Se's site"}, "method": {"name": "r²SCAN+rVV10 supercell at one k-point, searched from several starting structures in PBEsol, corrected for its size, and set against HSE06's band edges", "program": "VASP 6.6.1, with our DFT code for the band edges and the permittivity, and pydefect 0.10.1 for the correction", "known_error": "Twenty-four acceptors' levels were 0.26 eV from measured ones on average, and mostly too deep; formation energies were 0.5 eV off for Schottky and Frenkel pairs, nearly all in halides, and a like calculation of neutral oxygen vacancies was 0.8 eV off."}, "notes": ["Charges from +3 to −1 were calculated, in a supercell of 50 atoms whose images lie 10.4 Å apart. There, at one mean-value k-point, away from Γ, VASP relaxed 16 defect structures with PBEsol, and then, with r²SCAN+rVV10, the best at each charge that the defect held. A relaxation stops, often at its first step in the second functional, once it is predicted to gain under 4 meV more in the first or 8 meV in the second, and that gain is counted. One that runs out of steps may have up to 50 meV left. The size correction (after Kumagai and Oba) uses a static permittivity of 7 to 29 by axis.", "Only the nearest neighbours are listed, so longer bonds may be left out.", "The remaining notes are on the crystal's structure and ground state.", "The ground state's two gaps alone don't show whether spin–orbit coupling has inverted the bands.", "Without spin–orbit coupling, the gap in r²SCAN+rVV10 of a compound of Pb, Bi or Po can be far wider than the real one, as it is in PbTe and Bi₂Te₃.", "With spin–orbit coupling a gap in r²SCAN+rVV10 is usually too narrow, unless the bands are inverted, so it needn't be nearer the real one than the gap without."], "caution": "Some of these results are doubtful; see the notes after them.", "structure": {"cell": {"a": 6.797, "c": 20.546}, "sites": [["Bi", "6c", 0, 0, 0.1671], ["Si", "6c", 0, 0, 0.4442], ["Se", "18f", 0.0018, 0.3207, 0.5908]], "relaxed_in": "r²SCAN+rVV10", "starting_structure": "a guess, made by putting other elements into another crystal's structure, and relaxing or resizing it with learned potentials"}, "values": {"host_band_gap_eV": 1.3, "stable_charges": [0, -1], "transition_levels": [{"charges": "0/-1", "above_valence_band_eV": 0.02, "below_conduction_band_eV": 1.28, "kind": "shallow acceptor"}], "formation_energy_with_fermi_level_at_valence_band_top_eV": {"+1": 1.55, "0": 0.78, "-1": 0.8}, "formation_energy_with_fermi_level_in_mid_gap_eV": 0.15, "growth_for_these_energies": {"favours_the_defect": "most", "chemical_potentials_from_elements_at_0_K_eV": {"As": -0.03, "Se": -0.69}, "in_equilibrium_with": ["solid BiAs (structure by analogy)", "solid SiAs₂ from the Materials Project"]}}, "ground_state": {"method": "r²SCAN+rVV10", "program": "our DFT code", "energy_above_hull_meV_per_atom": 0, "magnetic_order": "none"}, "notes_on_the_results": {"notes": ["Aligned by the mean electrostatic potential, HSE06's valence-band top lies 0.16 eV below r²SCAN+rVV10's, and its conduction-band bottom 0.10 eV above r²SCAN+rVV10's, whose gap is 1.04 eV with the supercell's settings. These values leave out spin–orbit coupling, which narrows the ground state's gap by 0.52 eV. Unless it is said below, a deep level stays put while those edges move, so its depth changes by that edge's shift.", "The level (0/−1) is shallow: no deeper state of its hole was found by a search that began in PBEsol, and a hydrogen-like model with a calculated band mass of 0.54 free-electron masses binds it by roughly 0.022 eV. No positive state was found to be stable in the gap (though the crossing (+1/−1) lies only 0.38 eV inside the valence band).", "At a charge of −1, it has 1 Si at 2.34 Å and 1 Bi at 2.83 Å, where Se had 1 Si at 2.29 Å and 1 Bi at 2.97 Å.", "At a charge of +1 it or the atoms near it can rearrange, but the best such structure that was found misses being stable by 0.77 eV where it comes nearest: it has 1 Si at 2.33 Å and 1 Se at 2.53 Å, where Se had 1 Si at 2.29 Å, and lies 0.7 Å off the site, and one Se atom has moved 0.7 Å towards the defect's site.", "With the Fermi level at the valence-band top, the formation energy is 2.36 eV at a charge of +3 and 2.12 eV at +2. By these runs those charges are never stable, and in a larger cell the defect may not keep them.", "With the Fermi level less than 0.50 eV below the conduction-band bottom its energy is below zero, so it would form until it had pushed the Fermi level back."]}, "run_times": {"this_property": ["Our DFT code, r²SCAN single point, 2 runs (10 atoms): 10 s (50 k-points) and 22 s (196 k-points) on 4 vCPUs (Intel Xeon).", "Our DFT code, r²SCAN single point with band energies, 2 runs (10 atoms, 50 k-points): 9 s (bands at 3 k-points) and 19 s (bands at 36 k-points) on 4 vCPUs.", "Our DFT code, HSE06 single point with band energies (10 atoms, 4×4×4 k-mesh, bands at 1 k-point): 2.0 min on 16 vCPUs (Intel Xeon).", "Our DFT code, r²SCAN single point with band energies (10 atoms, 81 k-points, bands at 4 k-points): 10 s on 4 vCPUs (Intel Xeon).", "Our DFT code, r²SCAN DFPT Γ-point phonons, permittivity and Born charges with their ground state (10 atoms, 98 k-points, further k-points of its own for the field's response): 97 s on 16 vCPUs (Intel Xeon).", "pydefect, finite-size charge corrections, 20 runs: 2 to 3 s each on 4 vCPUs, summing to 47 s.", "Its runs, timed or not, include those on the perfect crystal, and any on an element, but not those behind its hull of competing phases."]}}